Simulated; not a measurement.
{"formula": "Sm3Co6Sn5", "space_group": "Immm", "property": "magnetic ground state among collinear orders", "method": {"name": "r²SCAN", "program": "our DFT code", "known_error": "On metals of V to Ni other than oxides and halides in our tests, it told rightly whether a magnet has a net moment or is an antiferromagnet in 82 of 96, made strong magnets' net moments 14% too large on average, and gave moments to 13 of 22 that have no magnetic order. Its competing phases and elements may have used any of our builds. Put on one zero, their energies agreed within 0.13 meV per atom in nine of ten, but about one magnetic run in fifty ended in another state."}, "notes": ["The moments are spins alone, and a site's is that within a sphere whose radius is about 0.4 of its atom's shortest bond.", "A label such as Sm1 counts that element's sites, in the structure's order.", "The values with spin–orbit coupling rest on a further run, with no atom moved and the spins started along c. All the others leave it out. That run, and the one without it on the same k-points, are VASP's in r²SCAN, since our DFT code can't add it with our PAW files that hold 4f electrons in the core. VASP's hold them there too.", "Sm is calculated as trivalent, with its 4f electrons held in the core, so their moment and levels are left out. Its PAW file is pslibrary's, regenerated with an added f projector that was set by agreement with VASP.", "r²SCAN puts the magnetic metals Cr, Fe and Co too low in energy beside many of their compounds, so one that has been made can seem unstable, most of all where that element is among its competing phases.", "Plain r²SCAN's moments in the antiferromagnetic metals that we tested were about right where the measured ones are large, but 1 to 2 μB too high where those are about 2 μB or less. Plain r²SCAN also gives moments, small or large, to many metals that have no magnetic order.", "The ground state's values with spin–orbit coupling are our DFT code's without it, plus the changes that VASP finds in r²SCAN, since our DFT code can't add it with our PAW files that hold 4f electrons in the core."], "caution": "Some of these results are doubtful; see the notes after them.", "structure": {"cell": {"a": 4.268, "b": 9.911, "c": 12.644}, "sites": [["Sm", "2a", 0, 0, 0], ["Sm", "4i", 0, 0, 0.317], ["Co", "4h", 0, 0.207, 0.5], ["Co", "8l", 0, 0.2747, 0.1069], ["Sn", "2d", 0.5, 0, 0.5], ["Sn", "8l", 0, 0.3426, 0.3228]], "relaxed_in": "r²SCAN", "starting_structure": "a calculated one from the Materials Project"}, "values": {"magnetic_order_without_4f_moments": "antiferromagnetic", "kind_of_order_is_decided_in_this_method": true, "net_moment_without_4f_moments_μB_per_formula_unit": 0.0, "site_moments_without_4f_moments_μB": {"Sm1": [0.08, -0.08], "Sm2": [0.04, -0.04], "Co1": [1.91, -1.91], "Co2": [1.52, -1.52]}, "with_spin_orbit": {"sizes_of_spin_moments_without_4f_moments_μB": {"Co": {"from": 1.53, "to": 1.91}}}, "without_it_on_the_same_k_points": {"sizes_of_spin_moments_without_4f_moments_μB": {"Co": {"from": 1.52, "to": 1.91}}}, "list_of_orders": [{"order": "the ground state's order (spins opposed in none of the Co1–Co2 pairs at 2.51 Å, none of the Co1–Co1 pairs at 4.24 Å, none of the Co2–Co2 pairs at 4.27 Å and all at 4.28 Å)", "energy_meV_per_magnetic_atom": -38}, {"order": "spins opposed in none of the Co1–Co2 pairs at 2.51 Å, all of the Co1–Co1 pairs at 4.24 Å, none of the Co2–Co2 pairs at 4.27 Å and all at 4.28 Å", "energy_meV_per_magnetic_atom": -21}, {"order": "parallel spins", "energy_meV_per_magnetic_atom": 0}]}, "ground_state": {"method": "r²SCAN", "program": "our DFT code", "energy_above_hull_meV_per_atom": 83}, "notes_on_the_results": {"notes": ["By their coarse meshes of k-points, the list's energies can be several meV off.", "Spins are parallel out to 4.10 Å, and opposed in all of the Co2–Co2 pairs at 4.23 Å and in none of the Co1–Co1 pairs at 4.27 Å. The spins form (001) layers 1.4 to 3.6 Å apart, three up and three down.", "This is the lowest state found from 27 collinear starts. The list's distances and energies, per Co, are from rougher runs with fewer k-points, on the structure relaxed from parallel spins. With the two compared states relaxed and with the full k-points, this state lies 42 meV per Co below parallel spins. The list leaves out further states, from +0.2 up."]}}